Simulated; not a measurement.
{"series": "On surfaces of HfF₄, a metal atom takes 2 Br in exchange for the surface's halide", "what_changes": "the face or the site", "about": "These values are gathered from the members' own records, and the series may have further members that aren't given here. A pair of members is compared in the methods that have both. The methods disagree on it if two put it in opposite orders, each by more than any stated margin, and it's otherwise too close to tell if one is within that margin. Signs are counted likewise. A percentage is null where the mean size is within the margin. Agreement between methods doesn't show that they're right.", "quantities": [{"quantity": "the energy to take up the last ligand from its acid, in eV", "methods_and_checks": ["A model of a step in thermal atomic layer etching. Materials and reagents are varied systematically, so this pair needn't be a known or workable etch. Each value is the energy of its equation's right side less the left, so a large positive one is a very unfavourable step. What isn't in square brackets is a gas. Each gas is the one written molecule, though some would condense or form dimers, as those of Al and Ga do strongly. Plane-wave PAW DFT, with no zero-point terms. Learned potentials proposed the structures, r²SCAN+rVV10 converged them, and any other method is a single point on those. RPBE has no dispersion term, so can put a state that dispersion binds, as it does a large adsorbed molecule, far too high. This sort missed our check against the temperatures at which chlorosilanes and TiCl₄ begin to etch fluoride powders, which tests only an order. Over 17 cases, the energy of an atom's whole removal from one flat face in r²SCAN+rVV10 put 28 of 38 like pairs (74%) in the measured order, where the mark was 75% and chance gives 50%. Those cases rest on seven slabs, and no other ligand or sort of surface was tested. With two or more ligands on the atom, one search alone can miss a far lower form. "], "members": [{"member": "HfF₄(100)", "note": "[Hf with 1 Br] + HBr → [Hf with 2 Br] + HF. By a learned potential, the surface with 2 Br on its Hf atom and 2 F fewer is metastable by about 0.2 eV.", "r²SCAN+rVV10": 0.4, "rev-vdW-DF2": 0.47, "RPBE": 0.76, "ωB97M-V": 0.33}, {"member": "HfF₄(100) with one added HfF₄ unit", "note": "[Hf with 1 Br] + HBr → [Hf with 2 Br] + HF. It starts from a rebuilt surface, 0.09 eV below the prepared one in r²SCAN+rVV10, in which the Hf atom has 6 F as neighbours. HSE06-D3(BJ), rev-vdW-DF2 and above all RPBE put the prepared surface below the rebuilt one, which shifts their values wherever only one side is rebuilt.", "r²SCAN+rVV10": 0.4, "HSE06-D3(BJ)": 0.02, "ωB97M-V": 0.39}, {"member": "amorphous HfF₄", "note": "[Hf with 1 Br] + HBr → [Hf with 2 Br] + HF. Its own record lists a doubt.", "r²SCAN+rVV10": 0.27, "HSE06-D3(BJ)": 0.13, "rev-vdW-DF2": 0.3, "RPBE": 0.5, "ωB97M-V": 0.25}]}, {"quantity": "the energy for the atom to leave with its ligands, in eV", "methods_and_checks": ["A model of a step in thermal atomic layer etching. Materials and reagents are varied systematically, so this pair needn't be a known or workable etch. Each value is the energy of its equation's right side less the left, so a large positive one is a very unfavourable step. What isn't in square brackets is a gas. Each gas is the one written molecule, though some would condense or form dimers, as those of Al and Ga do strongly. Plane-wave PAW DFT, with no zero-point terms. Learned potentials proposed the structures, r²SCAN+rVV10 converged them, and any other method is a single point on those. RPBE has no dispersion term, so can put a state that dispersion binds, as it does a large adsorbed molecule, far too high. This sort missed our check against the temperatures at which chlorosilanes and TiCl₄ begin to etch fluoride powders, which tests only an order. Over 17 cases, the energy of an atom's whole removal from one flat face in r²SCAN+rVV10 put 28 of 38 like pairs (74%) in the measured order, where the mark was 75% and chance gives 50%. Those cases rest on seven slabs, and no other ligand or sort of surface was tested. With two or more ligands on the atom, one search alone can miss a far lower form. "], "members": [{"member": "HfF₄(100)", "note": "[Hf with 2 Br] → [vacancy] + HfF₂Br₂. By a learned potential, the surface with 2 Br on its Hf atom and 2 F fewer is metastable by about 0.2 eV.", "r²SCAN+rVV10": 3.37, "HSE06-D3(BJ)": 3.06, "rev-vdW-DF2": 2.39, "RPBE": 0.09, "ωB97M-V": 3.49}, {"member": "HfF₄(100) with one added HfF₄ unit", "note": "[Hf with 2 Br] → [vacancy] + HfF₂Br₂. It starts from a rebuilt surface, 0.09 eV below the prepared one in r²SCAN+rVV10, in which the Hf atom has 6 F as neighbours. HSE06-D3(BJ), rev-vdW-DF2 and above all RPBE put the prepared surface below the rebuilt one, which shifts their values wherever only one side is rebuilt.", "r²SCAN+rVV10": 1.94, "HSE06-D3(BJ)": 1.68, "rev-vdW-DF2": 1.28, "RPBE": -0.39, "ωB97M-V": 2.01}, {"member": "amorphous HfF₄", "note": "[Hf with 2 Br] → [vacancy] + HfF₂Br₂. Its own record lists a doubt.", "r²SCAN+rVV10": 2.92, "HSE06-D3(BJ)": 2.75, "rev-vdW-DF2": 2.15, "ωB97M-V": 3.01}]}, {"quantity": "the energy of the whole removal from this site, in eV", "methods_and_checks": ["A model of a step in thermal atomic layer etching. Materials and reagents are varied systematically, so this pair needn't be a known or workable etch. Each value is the energy of its equation's right side less the left, so a large positive one is a very unfavourable step. What isn't in square brackets is a gas. Each gas is the one written molecule, though some would condense or form dimers, as those of Al and Ga do strongly. Plane-wave PAW DFT, with no zero-point terms. Learned potentials proposed the structures, r²SCAN+rVV10 converged them, and any other method is a single point on those. RPBE has no dispersion term, so can put a state that dispersion binds, as it does a large adsorbed molecule, far too high. This sort missed our check against the temperatures at which chlorosilanes and TiCl₄ begin to etch fluoride powders, which tests only an order. Over 17 cases, the energy of an atom's whole removal from one flat face in r²SCAN+rVV10 put 28 of 38 like pairs (74%) in the measured order, where the mark was 75% and chance gives 50%. Those cases rest on seven slabs, and no other ligand or sort of surface was tested. With two or more ligands on the atom, one search alone can miss a far lower form. "], "members": [{"member": "HfF₄(100)", "note": "[surface] + 2 HBr → [vacancy] + HfF₂Br₂ + 2 HF.", "r²SCAN+rVV10": 4.01, "HSE06-D3(BJ)": 3.44, "rev-vdW-DF2": 3.13, "ωB97M-V": 4.05}, {"member": "HfF₄(100) with one added HfF₄ unit", "note": "[surface] + 2 HBr → [vacancy] + HfF₂Br₂ + 2 HF. It starts from a rebuilt surface, 0.09 eV below the prepared one in r²SCAN+rVV10, in which the Hf atom has 6 F as neighbours. HSE06-D3(BJ), rev-vdW-DF2 and above all RPBE put the prepared surface below the rebuilt one, which shifts their values wherever only one side is rebuilt.", "r²SCAN+rVV10": 2.57, "HSE06-D3(BJ)": 1.82, "rev-vdW-DF2": 1.71, "ωB97M-V": 2.63}, {"member": "amorphous HfF₄", "note": "[surface] + 2 HBr → [vacancy] + HfF₂Br₂ + 2 HF. Its own record lists a doubt.", "r²SCAN+rVV10": 3.36, "HSE06-D3(BJ)": 2.94, "rev-vdW-DF2": 2.67, "RPBE": 1.16, "ωB97M-V": 3.42}]}, {"quantity": "the energy to take up the last ligand from another reagent, in eV", "methods_and_checks": ["A model of a step in thermal atomic layer etching. Materials and reagents are varied systematically, so this pair needn't be a known or workable etch. Each value is the energy of its equation's right side less the left, so a large positive one is a very unfavourable step. What isn't in square brackets is a gas. Each gas is the one written molecule, though some would condense or form dimers, as those of Al and Ga do strongly. Plane-wave PAW DFT, with no zero-point terms. Learned potentials proposed the structures, r²SCAN+rVV10 converged them, and any other method is a single point on those. RPBE has no dispersion term, so can put a state that dispersion binds, as it does a large adsorbed molecule, far too high. This sort missed our check against the temperatures at which chlorosilanes and TiCl₄ begin to etch fluoride powders, which tests only an order. Over 17 cases, the energy of an atom's whole removal from one flat face in r²SCAN+rVV10 put 28 of 38 like pairs (74%) in the measured order, where the mark was 75% and chance gives 50%. Those cases rest on seven slabs, and no other ligand or sort of surface was tested. With two or more ligands on the atom, one search alone can miss a far lower form. "], "members": [{"member": "HfF₄(100)", "note": "[Hf with 1 Br] + SiBr₄ → [Hf with 2 Br] + SiFBr₃. By a learned potential, the surface with 2 Br on its Hf atom and 2 F fewer is metastable by about 0.2 eV.", "r²SCAN+rVV10": -0.15, "HSE06-D3(BJ)": -0.14, "rev-vdW-DF2": -0.01, "RPBE": 0.3, "ωB97M-V": -0.2}, {"member": "HfF₄(100) with one added HfF₄ unit", "note": "[Hf with 1 Br] + SiBr₄ → [Hf with 2 Br] + SiFBr₃. It starts from a rebuilt surface, 0.09 eV below the prepared one in r²SCAN+rVV10, in which the Hf atom has 6 F as neighbours. HSE06-D3(BJ), rev-vdW-DF2 and above all RPBE put the prepared surface below the rebuilt one, which shifts their values wherever only one side is rebuilt.", "r²SCAN+rVV10": -0.14, "HSE06-D3(BJ)": -0.38, "ωB97M-V": -0.14}, {"member": "amorphous HfF₄", "note": "[Hf with 1 Br] + SiBr₄ → [Hf with 2 Br] + SiFBr₃. Its own record lists a doubt.", "rev-vdW-DF2": -0.18, "RPBE": 0.05, "ωB97M-V": -0.29}]}, {"quantity": "the energy of the whole removal from this site by that reagent, in eV", "methods_and_checks": ["A model of a step in thermal atomic layer etching. Materials and reagents are varied systematically, so this pair needn't be a known or workable etch. Each value is the energy of its equation's right side less the left, so a large positive one is a very unfavourable step. What isn't in square brackets is a gas. Each gas is the one written molecule, though some would condense or form dimers, as those of Al and Ga do strongly. Plane-wave PAW DFT, with no zero-point terms. Learned potentials proposed the structures, r²SCAN+rVV10 converged them, and any other method is a single point on those. RPBE has no dispersion term, so can put a state that dispersion binds, as it does a large adsorbed molecule, far too high. This sort missed our check against the temperatures at which chlorosilanes and TiCl₄ begin to etch fluoride powders, which tests only an order. Over 17 cases, the energy of an atom's whole removal from one flat face in r²SCAN+rVV10 put 28 of 38 like pairs (74%) in the measured order, where the mark was 75% and chance gives 50%. Those cases rest on seven slabs, and no other ligand or sort of surface was tested. With two or more ligands on the atom, one search alone can miss a far lower form. "], "members": [{"member": "HfF₄(100)", "note": "[surface] + 2 SiBr₄ → [vacancy] + HfF₂Br₂ + 2 SiFBr₃.", "r²SCAN+rVV10": 2.91, "HSE06-D3(BJ)": 2.64, "rev-vdW-DF2": 2.17, "ωB97M-V": 2.98}, {"member": "HfF₄(100) with one added HfF₄ unit", "note": "[surface] + 2 SiBr₄ → [vacancy] + HfF₂Br₂ + 2 SiFBr₃. It starts from a rebuilt surface, 0.09 eV below the prepared one in r²SCAN+rVV10, in which the Hf atom has 6 F as neighbours. HSE06-D3(BJ), rev-vdW-DF2 and above all RPBE put the prepared surface below the rebuilt one, which shifts their values wherever only one side is rebuilt.", "r²SCAN+rVV10": 1.48, "HSE06-D3(BJ)": 1.01, "ωB97M-V": 1.56}, {"member": "amorphous HfF₄", "note": "[surface] + 2 SiBr₄ → [vacancy] + HfF₂Br₂ + 2 SiFBr₃. Its own record lists a doubt.", "r²SCAN+rVV10": 2.26, "HSE06-D3(BJ)": 2.13, "rev-vdW-DF2": 1.71, "ωB97M-V": 2.35}]}]}